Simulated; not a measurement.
{"formula": "Y2TiInN", "space_group": "P4/mmm", "property": "a calculation that gave no result", "of": {"calculation": "magnetocrystalline anisotropy", "settings": {"functional": "r2SCAN", "self-consistent": false}}, "method": {"name": "magnetocrystalline anisotropy, for the crystal as relaxed in r²SCAN", "program": "dft"}, "notes": ["The remaining notes are on the crystal's structure and ground state.", "r²SCAN can give a metal moments that are too large, or that the real one lacks, and can choose the wrong order."], "structure": {"cell": {"a": 4.916, "c": 4.148}, "sites": [["Y", "2e", 0, 0.5, 0.5], ["Ti", "1a", 0, 0, 0], ["In", "1c", 0.5, 0.5, 0], ["N", "1b", 0, 0, 0.5]], "relaxed_in": "r²SCAN", "starting_structure": "a calculated one from the Alexandria database"}, "ground_state": {"method": "r²SCAN", "program": "dft", "energy_above_hull_meV_per_atom": 66, "magnetic_order": "ferromagnetic"}, "notes_on_the_results": {"notes": ["The anisotropy is not settled, since the spins' response to spin–orbit coupling could not be solved."]}, "run_times": {"this_calculation": ["r²SCAN single point with force-theorem magnetic anisotropy, stopped by an error (5 atoms, 432 k-points, spin-polarised): 26 s on 16 vCPUs (Intel Xeon)."]}}